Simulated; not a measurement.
{"formula": "GaVMo3S8", "space_group": "R3m", "property": "electric field gradients and quadrupole couplings", "method": {"name": "r²SCAN", "program": "dft", "known_error": "In our tests on 74 crystals, none a known magnet or with a U, 83 quadrupole couplings lay typically 10% from the measured ones, but small ones can be far off, and in four salts with nearly degenerate d orbitals Fe's Mössbauer splittings were mostly 1.6 to 3 times too large."}, "notes": ["The gradients are for atoms at rest. Vzz is the tensor's principal value of largest size. A coupling is the size of eQVzz/h, for the isotope's tabulated quadrupole moment Q (Stone, IAEA, INDC(NDS)-0833, 2021). A site's number counts its element's sites in the structure's order.", "The gradients are those of the magnetic state, whose order, uneven filling of the orbitals or slight distortion can give a site a gradient or an asymmetry that the structure's symmetry forbids. Where it makes a site's atoms differ, the largest is given. An NQR line leaves out the hyperfine field of that order, which would split it.", "The remaining notes are on the crystal's structure and ground state.", "r²SCAN can choose the wrong magnetic order, or give one to a crystal that really has none."], "caution": "The crystal's structure or ground state is in some doubt; see the notes after the results.", "structure": {"cell": {"a": 6.852, "c": 17.199}, "sites": [["Ga", "3a", 0, 0, 0], ["V", "3a", 0, 0, 0.3902], ["Mo", "9b", 0.1999, 0.8001, 0.2001], ["S", "3a", 0, 0, 0.1337], ["S", "3a", 0, 0, 0.6328], ["S", "9b", 0.1731, 0.8269, 0.4506], ["S", "9b", 0.1797, 0.8203, 0.9525]], "relaxed_in": "r²SCAN", "starting_structure": "a calculated one from the Alexandria database"}, "values": {"sites": {"Ga": {"Vzz_1e21_V_per_m2": -0.41, "asymmetry": 0.0, "Vzz_axis": "along c (towards a neighbouring S)", "isotope": "69Ga", "quadrupole_coupling_size_MHz": 1.69, "highest_NQR_line_MHz": 0.843}, "V": {"Vzz_1e21_V_per_m2": 0.26, "asymmetry": 0.0, "isotope": "51V", "quadrupole_coupling_size_MHz": 0.33, "highest_NQR_line_MHz": 0.071}, "Mo": {"Vzz_1e21_V_per_m2": -4.46, "asymmetry": 0.26, "isotope": "95Mo", "quadrupole_coupling_size_MHz": 2.37, "highest_NQR_line_MHz": 0.703}, "S1": {"Vzz_1e21_V_per_m2": 6.0, "asymmetry": 0.0, "isotope": "33S", "quadrupole_coupling_size_MHz": 10.1, "highest_NQR_line_MHz": 5.03}, "S2": {"Vzz_1e21_V_per_m2": -4.42, "asymmetry": 0.0, "isotope": "33S", "quadrupole_coupling_size_MHz": 7.42, "highest_NQR_line_MHz": 3.71}, "S3": {"Vzz_1e21_V_per_m2": -3.48, "asymmetry": 0.47, "isotope": "33S", "quadrupole_coupling_size_MHz": 5.84, "highest_NQR_line_MHz": 3.03}, "S4": {"Vzz_1e21_V_per_m2": 6.01, "asymmetry": 0.37, "isotope": "33S", "quadrupole_coupling_size_MHz": 10.1, "highest_NQR_line_MHz": 5.16}}}, "ground_state": {"method": "r²SCAN", "program": "dft", "energy_above_hull_meV_per_atom": 24, "magnetic_order": "ferromagnetic"}, "notes_on_the_results": {"notes": ["By Löwdin's projections, Ga's p orbital along the axis of Vzz holds 0.57 electrons, and the two across it 0.56 each on average. These counts move charge from anions to cations, so they compare only between sites with like neighbours, and to about 0.03 electron. In our tests an imbalance of under 0.2 electron followed the gradient poorly.", "The remaining notes are on the crystal's structure and ground state.", "Without a U, the gap in r²SCAN of a compound with moments on an open d shell can be several times too narrow."]}, "run_times": {"this_property": ["r²SCAN single point with electric field gradients (13 atoms, 256 k-points, spin-polarised): 30 s on 16 vCPUs (AMD EPYC).", "r²SCAN single point (13 atoms, 256 k-points, spin-polarised): 34 s on 16 vCPUs (AMD EPYC).", "Together these used 17 vCPU-minutes."]}}